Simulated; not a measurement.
{"formula": "CsBe2PuF8", "space_group": "R32", "property": "band gap", "method": {"name": "HSE06, without phonons or spin–orbit coupling", "program": "dft", "known_error": "We have no test on such magnets, and in our tests on four magnetic dioxides of actinides HSE06 missed the measured gap by 0.3 eV on average."}, "notes": ["Spin–orbit coupling, which is left out, splits a partly filled f shell, and may change this gap markedly.", "Coordinates of k are in the reciprocal axes of the conventional cell.", "The remaining notes are on the crystal's structure and ground state.", "A partly filled 5f shell has several states in r²SCAN, and a calculation can end in one that is up to 0.1 eV per atom above the lowest, with another gap and another ranking of the magnetic orders.", "r²SCAN puts the filled 5f levels of plutonium too high and the empty ones too low, so the real gap may be much wider than r²SCAN's, as it was by 1.5 to 2 eV in our tests of three dioxides.", "r²SCAN can choose the wrong magnetic order, or give one to a crystal that really has none."], "caution": "The crystal's structure or ground state is in some doubt; see the notes after the results.", "structure": {"cell": {"a": 5.064, "c": 26.97}, "sites": [["Cs", "3a", 0, 0, 0], ["Be", "6c", 0, 0, 0.2438], ["Pu", "3b", 0, 0, 0.5], ["F", "6c", 0, 0, 0.2986], ["F", "18f", 0.0119, 0.2923, 0.2209]], "relaxed_in": "r²SCAN", "starting_structure": "a calculated one from the Alexandria database"}, "values": {"band_gap_eV": 3.76, "gap_type": "direct", "valence_top_at": "zone-boundary point k = (0, 0.5, 1)", "conduction_bottom_at": "zone-boundary point k = (0, 0.5, 1)", "least_direct_gap_eV": 3.76, "band_gap_with_spin_orbit_eV": null}, "ground_state": {"method": "r²SCAN", "program": "dft", "energy_above_hull_meV_per_atom": 75, "band_gap_eV": 0.98, "band_gap_with_spin_orbit_eV": 0.51, "magnetic_order": "ferromagnetic", "kind_of_order_is_decided_in_this_method": false}, "notes_on_the_results": {"notes": ["Both edges belong to the majority spin.", "HSE06 with spin–orbit coupling isn't set up here for magnets. The change that the coupling makes in r²SCAN would leave a gap of 3.29 eV, but what it does to this partly filled shell there needn't hold in HSE06.", "The remaining notes are on the crystal's structure and ground state.", "The ground state's moments on plutonium are the spins alone, without the orbital moments that spin–orbit coupling brings. The real moments on plutonium, and their order, may be quite different, or they may vanish.", "The magnetic order is undecided, since the lowest states are too close to rank with confidence."]}, "run_times": {"this_property": ["HSE06 single point with band energies, 2 runs (12 atoms, 32 k-points, bands at 2 k-points, spin-polarised): 80 s to 3.0 min each on 16 vCPUs (Intel Xeon).", "PBEsol+U single point, 2 runs (12 atoms, 16 k-points, spin-polarised): 12 to 15 s each on 4 vCPUs (Intel Xeon).", "PBEsol+U search for the lowest filling of the orbitals (12 atoms, 16 k-points, spin-polarised, light settings): 70 s on 4 vCPUs (Intel Xeon).", "Together these used 76 vCPU-minutes."]}}